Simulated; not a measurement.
{"formula": "GeO2N", "space_group": "Pm", "property": "infrared spectrum", "method": {"name": "r²SCAN+rVV10, from the harmonic vibrations at Γ and the Born charges, with the response to a field in r²SCAN", "program": "dft", "known_error": "In our tests of r²SCAN on 200 measured infrared and Raman lines of 41 crystals, half of the frequencies were within 1.6% and nine in ten within 7%, soft ones worst, but no intensity was compared with a measurement."}, "notes": ["By symmetry, the optical modes are 14A′ + 7A″, seen in both Raman and infrared spectra.", "Only a few kinds of bond are examined in naming a mode's motion, so it may also stretch others.", "The lines are at their harmonic, transverse frequencies. Stability away from Γ wasn't calculated. Intensities are areas, averaged over directions and for a mole of the formula as it's written. A relative one has the largest as 100. Brackets give the direction of the field that is absorbed. Only the main shares of the kinetic energy are given.", "The remaining notes are on the crystal's structure and ground state.", "The gap in r²SCAN+rVV10 is typically 20 to 30% too narrow, by our tests."], "structure": {"cell": {"a": 4.896, "b": 2.972, "c": 8.047, "beta": 104.69}, "sites": [["Ge", "1a", 0, 0, 0], ["Ge", "1a", 0.3954, 0, 0.748], ["O", "1a", 0.0652, 0, 0.7953], ["O", "1a", 0.6303, 0, 0.9533], ["O", "1b", 0.1224, 0.5, 0.1113], ["O", "1b", 0.4326, 0.5, 0.6385], ["N", "1a", 0.6485, 0, 0.3488], ["N", "1a", 0.8746, 0, 0.4114]], "relaxed_in": "r²SCAN+rVV10", "starting_structure": "a calculated one from the Alexandria database"}, "values": {"infrared_active_lines": 21, "strongest_line_cm-1": 824, "its_intensity_km_per_mol": 367, "total_intensity_km_per_mol": 1509, "highest_polar_longitudinal_frequency_cm-1": 2409, "lines": [{"frequency_cm-1": 67, "symmetry": "A″ (∥ b)", "relative_intensity": 0, "raman_active": true, "kinetic_energy": "N 88%", "motion": "shifts N₂ groups"}, {"frequency_cm-1": 73, "symmetry": "A′ (⊥ b)", "relative_intensity": 0, "raman_active": true, "kinetic_energy": "N 89%", "motion": "shifts N₂ groups"}, {"frequency_cm-1": 100, "symmetry": "A′ (⊥ b)", "relative_intensity": 0, "raman_active": true, "kinetic_energy": "N 91%", "motion": "turns N₂ groups"}, {"frequency_cm-1": 103, "symmetry": "A″ (∥ b)", "relative_intensity": 0, "raman_active": true, "kinetic_energy": "Ge 80%, O 17%"}, {"frequency_cm-1": 107, "symmetry": "A′ (⊥ b)", "relative_intensity": 0, "raman_active": true, "kinetic_energy": "N 87%", "motion": "shifts N₂ groups"}, {"frequency_cm-1": 139, "symmetry": "A″ (∥ b)", "relative_intensity": 0, "raman_active": true, "kinetic_energy": "N 95%", "motion": "turns N₂ groups"}, {"frequency_cm-1": 159, "symmetry": "A′ (⊥ b)", "relative_intensity": 0, "raman_active": true, "kinetic_energy": "O 51%, Ge 41%"}, {"frequency_cm-1": 159, "symmetry": "A″ (∥ b)", "relative_intensity": 0, "raman_active": true, "kinetic_energy": "O 96%"}, {"frequency_cm-1": 212, "symmetry": "A″ (∥ b)", "relative_intensity": 41, "raman_active": true, "kinetic_energy": "O 85%"}, {"frequency_cm-1": 216, "symmetry": "A′ (⊥ b)", "relative_intensity": 0, "raman_active": true, "kinetic_energy": "O 64%, Ge 35%"}, {"frequency_cm-1": 294, "symmetry": "A′ (⊥ b)", "relative_intensity": 33, "raman_active": true, "kinetic_energy": "O 63%, Ge 37%"}, {"frequency_cm-1": 342, "symmetry": "A′ (⊥ b)", "relative_intensity": 0, "raman_active": true, "kinetic_energy": "O 58%, Ge 42%"}, {"frequency_cm-1": 479, "symmetry": "A′ (⊥ b)", "relative_intensity": 18, "raman_active": true, "kinetic_energy": "O 89%"}, {"frequency_cm-1": 573, "symmetry": "A′ (⊥ b)", "relative_intensity": 0, "raman_active": true, "kinetic_energy": "O 78%, Ge 22%", "motion": "stretches Ge–O"}, {"frequency_cm-1": 610, "symmetry": "A′ (⊥ b)", "relative_intensity": 31, "raman_active": true, "kinetic_energy": "O 77%, Ge 23%", "motion": "stretches Ge–O"}, {"frequency_cm-1": 636, "symmetry": "A′ (⊥ b)", "relative_intensity": 8, "raman_active": true, "kinetic_energy": "O 71%, Ge 29%", "motion": "stretches Ge–O"}, {"frequency_cm-1": 755, "symmetry": "A″ (∥ b)", "relative_intensity": 69, "raman_active": true, "kinetic_energy": "O 84%, Ge 16%", "motion": "stretches Ge–O"}, {"frequency_cm-1": 757, "symmetry": "A″ (∥ b)", "relative_intensity": 79, "raman_active": true, "kinetic_energy": "O 84%, Ge 16%", "motion": "stretches Ge–O"}, {"frequency_cm-1": 824, "symmetry": "A′ (⊥ b)", "relative_intensity": 100, "raman_active": true, "kinetic_energy": "O 91%", "motion": "stretches Ge–O"}, {"frequency_cm-1": 924, "symmetry": "A′ (⊥ b)", "relative_intensity": 30, "raman_active": true, "kinetic_energy": "O 91%", "motion": "stretches Ge–O"}, {"frequency_cm-1": 2409, "symmetry": "A′ (⊥ b)", "relative_intensity": 0, "raman_active": true, "kinetic_energy": "N 100%", "motion": "stretches N–N"}]}, "ground_state": {"method": "r²SCAN+rVV10", "program": "dft", "energy_above_hull_meV_per_atom": 147, "magnetic_order": "none"}, "notes_on_the_results": {"notes": ["The Born charges, as means over directions and each element's atoms, are 3.14 for Ge, −1.57 for O and −0.01 for N. A line's dipole needn't follow from the mean Born charges, since their principal values run from 2.17 to 3.81 for Ge and from −2.57 to −0.89 for O."]}, "run_times": {"this_property": ["r²SCAN+rVV10 finite-difference Γ-point phonons with their ground state (8 atoms, 80 k-points): 39 s on 16 vCPUs (AMD EPYC).", "r²SCAN DFPT permittivity and Born charges with their ground state (8 atoms, 80 k-points, further k-points of its own for the field's response): 8 s on 16 vCPUs (AMD EPYC).", "Together these used 13 vCPU-minutes."]}}